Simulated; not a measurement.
{"formula": "Y5Mg24", "space_group": "I-43m", "property": "surface energy and work function", "of": {"face": "(1 0 0)", "terminations": ["Y, with 2 Mg at 0.36 Å beneath it as cut", "2 Mg, with 4 Mg at 0.66 Å beneath it as cut"]}, "method": {"name": "r²SCAN on a slab", "program": "dft", "known_error": "In our r²SCAN tests on four faces of Fe and Ni, work functions were 0.25 to 1.0 eV too low, and Fe's mean surface energy matched measurement; other magnets' are untested."}, "notes": ["The slab was started in the crystal's magnetic order, and no other was tried at the face.", "The surface stress is rough: in our test on one face of a metal, it went from 0.8 to 1.9 N/m with the mesh and the thickness.", "The cut breaks 25.3 Mg–Mg (2.87 to 3.42 Å), 14.2 Y–Mg (3.47 to 3.65 Å) and 1.6 Y–Y (3.66 Å) bonds per nm², for the two new faces together.", "The slab's two sides differ, so its energy and stress are their means, and any pair of numbers is in the order of the terminations.", "The slab is bare and stoichiometric. A learned potential (PET-OMat) chose its cut and starting positions, from which r²SCAN relaxed it, with its middle held. A reconstruction may have been missed, and no other thickness was tried."], "caution": "The crystal's structure or ground state is in some doubt; see the notes after the results.", "values": {"mean_surface_energy_J_per_m2": 0.89, "work_function_eV": [3.23, 3.38], "mean_tensile_surface_stress_averaged_over_directions_N_per_m": 0.4, "outer_atoms_move_out_from_slab_middle_A": [{"Y": -0.18}, {"Mg": -0.13}]}, "structure": {"cell": {"a": 11.255}, "sites": [["Y", "2a", 0, 0, 0], ["Y", "8c", 0.1876, 0.1876, 0.1876], ["Mg", "24g", 0.09, 0.09, 0.7189], ["Mg", "24g", 0.1438, 0.1438, 0.4683]], "relaxed_in": "r²SCAN", "starting_structure": "a calculated one from the Materials Project", "slab": {"atoms": 58, "thickness_A": 11.3, "surface_cell": {"a": 11.26, "b": 11.26, "gamma": 90.0}}}, "ground_state": {"method": "r²SCAN", "program": "dft", "energy_above_hull_meV_per_atom": 10, "magnetic_order": "ferromagnetic", "kind_of_order_is_decided_in_this_method": false}, "notes_on_the_results": {"notes": ["Another cut of this face gives 0.91 J/m², as the mean of its two sides.", "Another cut of this face gives 0.97 J/m².", "The remaining notes are on the crystal's structure and ground state.", "The magnetic order is undecided, since the lowest states are too close to rank with confidence. DFT often gives a metal weak moments that the real one lacks, so this one's may not be real."]}, "run_times": {"this_property": ["The learned potential PET-OMat, first guess at the structure, which DFT may not use (29 atoms): 8 s on 4 vCPUs (AMD EPYC).", "The learned potential PET-OMat, screening and relaxations of candidate slabs, 4 runs: from 72 s (at most 96 atoms, 1 face) to 2.1 min (at most 96 atoms, 4 faces) on 16 vCPUs (AMD EPYC), summing to 6.9 min.", "r²SCAN relaxation in a fixed cell, 4 runs (spin-polarised, cell with vacuum): from 6.1 min (58 atoms, 16 k-points, 4 steps) to 38 min (87 atoms, 12 k-points, 4 steps) on 16 vCPUs (Intel Xeon), summing to 63 min.", "r²SCAN relaxation in a fixed cell, 2 runs (spin-polarised, cell with vacuum): 12 s (58 atoms, 16 k-points, 4 steps) and 27 s (87 atoms, 12 k-points, 5 steps) on one H100 GPU.", "r²SCAN single point, 7 runs (spin-polarised): from 6.2 min (58 atoms, 25 k-points, cell with vacuum) to 34 min (87 atoms, 24 k-points, cell with vacuum) on 16 vCPUs, summing to 94 min.", "r²SCAN single point, 2 runs (spin-polarised): 10 s (58 atoms, 25 k-points, cell with vacuum) and 23 s (29 atoms, 360 k-points) on one H100 GPU.", "Together these used 44 vCPU-hours and 71 s of an H100.", "These runs were for 6 cuts of its faces together."]}}